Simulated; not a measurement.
{"formula": "Sr2Pd4AsP3", "space_group": "P-4m2", "property": "optical response and colour of a metal", "method": {"name": "r²SCAN", "program": "dft", "known_error": "In our tests on 21 metals, its reflectance near 633 nm missed the measured one by 4 percentage points in the median, but by 19 to 28 in copper, TiN and AuAl₂, and in an earlier test by 38 in VN."}, "notes": ["The spectrum is that of independent particles, without local fields or spin–orbit coupling. The free electrons' damping isn't calculated, but taken as 0.1 eV. The transitions between bands are smeared by 0.1 eV, and their lifetimes, which would smooth peaks and dips, are left out.", "A reflectance is a flat surface's at normal incidence, and the colour is that of its mirror reflection in daylight. They and ε are means over polarisations. The film is free-standing and has that mean ε, and the sunlight is AM1.5G. The sphere is far smaller than the wavelength, and a value for a range is a mean over photon energy. The dip is the lowest clear local minimum from 390 to 750 nm, and its place is only rough.", "The lowest plasmon is taken as the first energy at which ε₁ rises through zero with an ε₂ under 2, or under 5 if that zero is sharp. The strongest peak of energy loss can lie far higher. Over 8 eV ε₁ often grazes zero, so the plasmon can be many eV wide, and another zero could have counted. Its energy hasn't been tested against measurement."], "structure": {"cell": {"a": 4.348, "c": 9.824}, "sites": [["Sr", "2g", 0, 0.5, 0.2507], ["Pd", "1a", 0, 0, 0], ["Pd", "1b", 0.5, 0.5, 0], ["Pd", "2g", 0, 0.5, 0.6253], ["As", "1c", 0.5, 0.5, 0.5], ["P", "1d", 0, 0, 0.5], ["P", "2g", 0, 0.5, 0.8718]], "relaxed_in": "r²SCAN", "starting_structure": "a calculated one from the Alexandria database"}, "values": {"unscreened_plasma_energy_of_free_electrons_eV": 4.09, "least_unscreened_plasma_energy_over_polarisations_eV": 2.54, "polarisation_of_plasmon_and_onset": "across c", "lowest_plasmon_eV": 15.07, "interband_onset_eV": null, "reflectance_percent": {"450 nm": 31, "550 nm": 59, "633 nm": 63, "650 nm": 65}, "permittivity_at_633_nm": {"ε1": -7.5, "ε2": 8.8}, "dip_in_reflectance": {"wavelength_nm": 400, "reflectance_percent": 18}, "interband_ε2": {"0.5 eV": 73, "0.75 eV": 45, "1 eV": 29, "1.25 eV": 30, "1.5 eV": 19, "2 eV": 8.3, "3 eV": 3.6, "5 eV": 6.2}, "plasmonic_quality_−ε1/ε2_at_633_nm": 0.85, "colour_CIELAB": {"L*": 80, "a*": -5, "b*": 28, "C*": 29}, "sunlight_absorbed_by_an_opaque_piece_percent": 39, "daylight_through_a_10_nm_film_percent": 50, "width_of_hyperbolic_range_eV": 0.0, "absorption_of_a_small_sphere_in_water_um2_per_um3": {"400 to 700 nm": 35, "700 to 1350 nm": 5.2}, "mean_interband_ε2_from_800_to_2500_nm": 37}, "ground_state": {"method": "r²SCAN", "program": "dft", "energy_above_hull_meV_per_atom": 60, "magnetic_order": "none"}, "notes_on_the_results": {"notes": ["The free electrons' plasma energy is 4.09 eV (4.7 across c and 2.5 along c). The plasmon is given for light polarised across c, where the crystal conducts best. That polarisation's ε₁ first rises through zero at 2.65 eV, but with an ε₂ of 4.9 that is too damped to count as a plasmon. With such a loss a zero counts only if its width is under a fifth of its energy, and this one's width is 1.80 eV. The lowest zero that is sharp, or has little loss, is the plasmon at 15.07 eV.", "Up to 8 eV, the mean ε₂ of the transitions between bands has a local peak of 7.7 at 3.8 eV. For light polarised across c, the ε₂ of the transitions between bands is already over 1 at 0.3 eV, the lowest energy that is looked at, so no onset is given. A clear window, in which it stays under 1 just above the plasmon, is looked for only where the plasmon lies under 5 eV.", "Between 0.5 and 5 eV, a small sphere of it in water absorbs with its most prominent peak at 2.48 eV, where its cross-section for each volume is 57 μm² per μm³ and ε is −3.7 + 4.4i for the polarisation that absorbs most. The sphere's plasmon needs ε₁ near −3.5 and a small ε₂.", "From 6.78 eV to 7.20 eV, ε₁ is negative for one polarisation and positive for another, and that is the widest of several such stretches. But to count as hyperbolic it has to be larger in size than ε₂ in both, and no such range is 0.05 eV wide. Within that stretch it comes nearest at 7.00 eV, where ε is −0.25 + 5.1i across c and 0.56 + 4.9i along c."]}, "run_times": {"this_property": ["r²SCAN single point with independent-particle optics (10 atoms, 294 k-points, 147-point k-mesh for the optics, 148 bands, k·p interpolation between the k-points): 1.8 min on 4 vCPUs (AMD EPYC)."]}}